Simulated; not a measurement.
{"formula": "Th5Bi3", "space_group": "P6_3/mcm", "property": "surface energy and work function", "of": {"face": "(1 0 -1 1)", "termination": "half a plane of Th, with Bi at 0.66 Å, Th at 0.82 Å, ThBi at 1.25 Å, Th at 1.67 Å, Bi at 1.82 Å, 2 Th at 2.52 Å and Bi at 3.21 Å beneath it as cut"}, "method": {"name": "r²SCAN+rVV10 on a slab", "program": "dft", "known_error": "In our r²SCAN tests on four faces of Fe and Ni, work functions were 0.25 to 1.0 eV too low, and Fe's mean surface energy matched measurement; other magnets' are untested."}, "notes": ["The slab was started in the crystal's magnetic order, and no other was tried at the face.", "The surface stress is rough: in our test on one face of a metal, it went from 0.8 to 1.9 N/m with the mesh and the thickness.", "The cut leaves half of one plane on each side, and a face that ends in a whole plane can have very different values.", "The cut breaks 16.0 Th–Bi (3.24 to 3.47 Å) and 14.0 Th–Th (3.23 to 4.05 Å) bonds per nm², for the two new faces together.", "The slab is bare and stoichiometric. A learned potential (PET-OMat) chose its cut and starting positions, from which r²SCAN+rVV10 relaxed it. A reconstruction may have been missed, and no other thickness was tried.", "The values leave out spin–orbit coupling."], "caution": "The crystal's structure or ground state is in some doubt; see the notes after the results.", "structure": {"cell": {"a": 9.525, "c": 6.468}, "sites": [["Th", "4d", "1/3", "2/3", 0], ["Th", "6g", 0.2555, 0, 0.25], ["Bi", "6g", 0.6138, 0, 0.25]], "relaxed_in": "r²SCAN+rVV10", "starting_structure": "a calculated one from the Materials Project", "slab": {"atoms": 48, "thickness_A": 15.3, "surface_cell": {"a": 9.53, "b": 11.51, "gamma": 65.6}}}, "values": {"surface_energy_J_per_m2": 1.15, "work_function_eV": 3.28, "tensile_surface_stress_averaged_over_directions_N_per_m": 1.8, "outer_atoms_move_out_from_slab_middle_A": {"Th": -0.46}}, "ground_state": {"method": "r²SCAN+rVV10", "program": "dft", "energy_above_hull_meV_per_atom": 78, "magnetic_order": "ferromagnetic", "kind_of_order_is_decided_in_this_method": false}, "notes_on_the_results": {"notes": ["Another cut of this face gives 1.13 J/m², as the mean of its two sides.", "The remaining notes are on the crystal's structure and ground state.", "The magnetic order is undecided, since the lowest states are too close to rank with confidence. DFT often gives a metal weak moments that the real one lacks, so this one's may not be real.", "Spin–orbit coupling takes the ground state's largest spin moment from 0.12 to 0.07 μB."]}, "run_times": {"this_property": ["The learned potential PET-OMat, first guess at the structure, which DFT may not use (16 atoms): 9 s on 4 vCPUs (Intel Xeon).", "The learned potential PET-OMat, screening and relaxations of candidate slabs, 4 runs (at most 96 atoms): from 38 s (1 face) to 4.8 min (11 faces) on 16 vCPUs, summing to 8.7 min.", "r²SCAN+rVV10 relaxation in a fixed cell, 5 runs (spin-polarised, cell with vacuum): from 2.3 min (32 atoms, 16 k-points, 6 steps) to 37 min (48 atoms, 16 k-points, 10 steps) on 16 vCPUs, summing to 69 min.", "r²SCAN+rVV10 single point, 11 runs (spin-polarised): from 43 s (16 atoms, 396 k-points) to 29 min (48 atoms, 30 k-points, cell with vacuum) on 16 vCPUs, summing to 84 min.", "Together these used 43 vCPU-hours.", "These runs were for 5 cuts of its faces together."]}}